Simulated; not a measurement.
{"formula": "Bi4Se3S3", "space_group": "Pmc2_1", "property": "point defect", "of": {"defect": "F on Se's site", "site": ["Se", "2a", 0, 0.0469, 0.7099]}, "method": {"name": "DD-RSH-CAM supercell at one k-point, with the atoms held where r²SCAN+rVV10 left them after a search in PBEsol, and corrected for its size", "program": "VASP 6.6.1, with our DFT code for the band gap and the permittivities, and pydefect 0.10.1 for the correction", "known_error": "Seventeen donors' levels were 0.19 eV from measured ones on average, but the six deeper than 0.1 eV were 0.4 off and the worst 1.7."}, "notes": ["Charges from +1 to −1 were calculated, in a supercell of 60 atoms whose images lie 11.3 Å apart. There, at one mean-value k-point, away from Γ, VASP relaxed 13 defect structures with PBEsol, and then, with r²SCAN+rVV10, the best at each charge that the defect held. A relaxation stops, often at its first step in the second functional, once it is predicted to gain under 4 meV more in the first or 8 meV in the second, and that gain is counted. One that runs out of steps may have up to 50 meV left. The size correction (after Kumagai and Oba) uses a static permittivity of 20 to 107 by axis. Of three sites it is on the one that is lowest at a charge of +1, by 0.19 and 0.24 eV in PBEsol. Its other charges were started only there, and on another site its levels may differ.", "Only the nearest neighbours are listed, so longer bonds may be left out.", "A shallow level's depth isn't the hybrid's own, since the model takes its mass and permittivity from the study in r²SCAN.", "The remaining notes are on the crystal's structure and ground state.", "Without spin–orbit coupling, the gap in r²SCAN+rVV10 of a compound of Pb, Bi or Po can be far wider than the real one, as it is in PbTe and Bi₂Te₃.", "With spin–orbit coupling a gap in r²SCAN+rVV10 is usually too narrow, so it needn't be nearer the real one than the gap without."], "structure": {"cell": {"a": 4.062, "b": 11.312, "c": 11.572}, "sites": [["Bi", "2a", 0, 0.0877, 0], ["Bi", "2a", 0, 0.2911, 0.3265], ["Bi", "2b", 0.5, 0.2114, 0.6505], ["Bi", "2b", 0.5, 0.4215, 0.9702], ["Se", "2a", 0, 0.0469, 0.7099], ["Se", "2a", 0, 0.3846, 0.5433], ["Se", "2b", 0.5, 0.1177, 0.4337], ["S", "2a", 0, 0.3075, 0.8651], ["S", "2b", 0.5, 0.1991, 0.1063], ["S", "2b", 0.5, 0.4456, 0.2738]], "relaxed_in": "r²SCAN+rVV10", "starting_structure": "a calculated one from the Materials Project"}, "values": {"host_band_gap_eV": 1.61, "stable_charges": [1, 0], "transition_levels": [{"charges": "+1/0", "above_valence_band_eV": 1.61, "below_conduction_band_eV": 0.0, "kind": "shallow donor"}]}, "ground_state": {"method": "r²SCAN+rVV10", "program": "our DFT code", "energy_above_hull_meV_per_atom": 11, "magnetic_order": "none"}, "notes_on_the_results": {"notes": ["VASP then ran DD-RSH-CAM on two of the defect's structures and on the perfect cell, with the atoms held. Those are the states that were stable in r²SCAN or might become so, and the hybrid hasn't tested any other charge. The valence-band top is the perfect cell's highest level, moved by r²SCAN's step from its k-point to the true top, and the gap of 1.6 eV is DD-RSH-CAM's by our DFT code. These values leave out spin–orbit coupling, which narrows the ground state's gap by 0.51 eV. DD-RSH-CAM's share of exact exchange falls from 100% at short range to 7% at long range, which is the inverse of the crystal's electronic permittivity, and is half way between at 0.4 Å.", "As the Fermi level rises through the gap, the defect's charge goes from +1 to 0. (+1/0) is shallow: no deeper state of its electron was found, and a hydrogen-like model with a calculated band mass of 0.55 free-electron masses binds it by under 0.01 eV. No negative state was found to be stable in the gap (though the crossing (+1/−1) lies only 0.02 eV inside the conduction band).", "Counting from the valence-band top, the study from r²SCAN+rVV10's energies, in HSE06's gap of 1.7 eV, has (+1/−1) at 1.61 eV. That puts (+1/−1) 0.08 eV below HSE06's conduction-band bottom.", "At a charge of +1, it has 3 Bi at 2.44 to 2.77 Å and 1 S at 3.38 Å, where Se had 4 Bi at 2.84 to 3.39 Å and 1 S at 3.45 Å (of which 1 Bi is now 4.10 Å away), and lies 0.8 Å off the site."]}, "run_times": {"this_property": ["Our DFT code, r²SCAN DFPT permittivity and Born charges with their ground state (20 atoms, 40 k-points, further k-points of its own for the field's response): 3.5 min on 16 vCPUs (AMD EPYC).", "Our DFT code, RPA@r²SCAN dielectric matrix at one q-point with its ground state (20 atoms, 2 k-points, 2,218 empty bands, 100 eV screening cutoff): 2.3 min on 16 vCPUs (AMD EPYC).", "Our DFT code, DD-RSH-CAM single point (20 atoms, 32 k-points): 2.3 min on 32 vCPUs (AMD EPYC).", "Our DFT code, DD-RSH-CAM's screened stand-in single point with band energies (20 atoms, 32 k-points, bands at 3 k-points): 4.4 min on 32 vCPUs (AMD EPYC).", "Our DFT code, r²SCAN single point, 2 runs (20 atoms): 25 s (20 k-points) and 49 s (84 k-points) on 4 vCPUs (AMD EPYC).", "Our DFT code, r²SCAN single point with band energies, 2 runs (20 atoms, 20 k-points): 19 s (bands at 18 k-points) and 28 s (bands at 59 k-points) on 16 vCPUs (AMD EPYC).", "Our DFT code, r²SCAN single point with band energies, 2 runs (20 atoms): 31 s (20 k-points, bands at 7 k-points) and 41 s (63 k-points, bands at 4 k-points) on 4 vCPUs (AMD EPYC).", "Our DFT code, HSE06 single point with band energies (20 atoms, 32 k-points, bands at 3 k-points): 3.5 min on 32 vCPUs (AMD EPYC).", "Our DFT code, r²SCAN DFPT Γ-point phonons, permittivity and Born charges with their ground state (20 atoms, 40 k-points, further k-points of its own for the field's response): 5.7 min on 16 vCPUs (AMD EPYC).", "pydefect, finite-size charge corrections, 14 runs: 2 to 3 s each on 4 vCPUs, summing to 39 s.", "Its runs, timed or not, include those on the perfect crystal, and the semilocal search for the defect's structures."]}}